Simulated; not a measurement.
{"formula": "MgZnSi2P4", "space_group": "I-4", "property": "surface energy and band edges", "of": {"face": "(0 0 1)", "terminations": ["half a plane of P, with ZnSi at 1.26 Å beneath it as cut", "half a plane of P, with MgSi at 1.34 Å beneath it as cut"]}, "method": {"name": "r²SCAN on a slab, with HSE06 for the band edges that are marked so", "program": "dft", "known_error": "In our tests on ten faces, ionisation energies were on average 0.4 eV off in HSE06 and 0.8 in r²SCAN, and up to 1.1 and 1.7 too low (MgO), and seven faces' affinities 0.3 and 0.4 eV off on average, and up to 0.9 and 1.2; the surface energy is untested."}, "notes": ["The band edges are the crystal's own, and leave out the face's states in the gap, which either side may hold.", "The cut leaves half of one plane on each side, and a face that ends in a whole plane can have very different values.", "The cut breaks 6.6 Si–P (2.25 to 2.26 Å), 3.3 Mg–P (2.50 Å) and 3.3 Zn–P (2.40 Å) bonds per nm², for the two new faces together.", "The slab's two sides differ, so its energy and stress are their means, and any pair of numbers is in the order of the terminations.", "The slab is bare and stoichiometric. A learned potential (PET-OMat) chose its cut and starting positions, from which r²SCAN relaxed it, with its middle held. A reconstruction may have been missed.", "The remaining notes are on the crystal's structure and ground state.", "The gap in r²SCAN is typically 20 to 30% too narrow, by our tests."], "caution": "Some of these results are doubtful; see the notes after them.", "values": {"mean_surface_energy_J_per_m2": 1.21, "ionisation_energy_eV": [6.06, 5.88], "electron_affinity_eV": [4.46, 4.28], "ionisation_energy_hse06_eV": [6.35, 6.18], "electron_affinity_hse06_eV": [4.33, 4.16], "filled_surface_states_above_valence_top_eV": 0.66, "empty_surface_states_below_conduction_bottom_eV": 0.43, "mean_tensile_surface_stress_averaged_over_directions_N_per_m": 1.4, "outer_atoms_move_out_from_slab_middle_A": [{"P": 0.0}, {"P": {"least": 0.03, "greatest": 0.15}}]}, "structure": {"cell": {"a": 5.525, "c": 10.435}, "sites": [["Mg", "2a", 0, 0, 0], ["Zn", "2c", 0, 0.5, 0.25], ["Si", "2b", 0, 0, 0.5], ["Si", "2d", 0, 0.5, 0.75], ["P", "8g", 0.2201, 0.2413, 0.6289]], "relaxed_in": "r²SCAN", "starting_structure": "a calculated one from the Open Quantum Materials Database", "slab": {"atoms": 64, "thickness_A": 20.9, "surface_cell": {"a": 5.52, "b": 11.05, "gamma": 90.0}}}, "ground_state": {"method": "r²SCAN", "program": "dft", "energy_above_hull_meV_per_atom": 16, "magnetic_order": "none"}, "notes_on_the_results": {"notes": ["Relaxing forms new P–P bonds of 2.27 Å.", "It moves Si atoms by up to 1.1 Å, so the values are of a face that has rearranged, and may no longer end as it was cut.", "Another cut of this face gives 1.21 J/m², as the mean of its two sides."]}, "run_times": {"this_property": ["The learned potential PET-OMat, first guess at the structure, which DFT may not use (8 atoms): 7 s on 4 vCPUs (AMD EPYC).", "The learned potential PET-OMat, screening and relaxations of candidate slabs, 3 runs (at most 128 atoms): from 67 s (1 face) to 8.3 min (14 faces) on 16 vCPUs, summing to 11 min.", "r²SCAN single point, 31 runs: from 9 s (24 atoms, 16 k-points, cell with vacuum) to 4.4 min (80 atoms, 54 k-points, cell with vacuum) on 16 vCPUs, summing to 39 min.", "r²SCAN single point, 4 runs: from 11 s (8 atoms, 112 k-points) to 18 s (16 atoms, 40 k-points) on 4 vCPUs, summing to 64 s.", "r²SCAN relaxation in a fixed cell (24 atoms, 9 k-points, cell with vacuum, 6 steps): 39 s on 4 vCPUs (AMD EPYC).", "r²SCAN relaxation in a fixed cell, 11 runs (cell with vacuum): from 30 s (40 atoms, 9 k-points, 5 steps) to 4.7 min (80 atoms, 24 k-points, 9 steps) on 16 vCPUs (AMD EPYC), summing to 15 min.", "r²SCAN single point with band energies, 4 runs (cell with vacuum): from 50 s (40 atoms, 16 k-points, bands at 20 k-points) to 5.1 min (80 atoms, 54 k-points, bands at 17 k-points) on 16 vCPUs (AMD EPYC), summing to 9.6 min.", "r²SCAN single point with band energies (8 atoms, 4×4×4 k-mesh, bands at 1 k-point): 6 s on 4 vCPUs (AMD EPYC).", "HSE06 single point with band energies (8 atoms, 4×4×4 k-mesh, bands at 1 k-point): 10 s on 16 vCPUs (AMD EPYC).", "HSE06 single point, 5 runs (cell with vacuum): from 98 s (24 atoms, 4 k-points) to 30 min (48 atoms, 8 k-points) on 16 vCPUs (AMD EPYC), summing to 98 min.", "Together these used 46 vCPU-hours.", "These runs were for 7 cuts of its faces together."]}}